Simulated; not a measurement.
{"formula": "Tl2SnS3", "space_group": "C2/m", "property": "band gap", "method": {"name": "HSE06, without phonons or spin–orbit coupling, but for the values that name the coupling", "program": "dft", "known_error": "In our tests on 56 compounds of Tl, Pb or Bi, HSE06 without spin–orbit coupling missed the measured gap by 0.5 eV on average, and was usually too wide."}, "notes": ["The change that spin–orbit coupling makes to the gap is from HSE06 made self-consistent with it.", "In our tests on 16 gaps under 4 eV, HSE06 with the coupling was 0.2 eV narrower than measured on average, and it can be 1 eV narrower in an ionic crystal.", "Coordinates of k are in the reciprocal axes of the conventional cell.", "The remaining notes are on the crystal's structure and ground state.", "A real form can lie above another if it is made at high pressure or temperature. DFT can also misrank two forms, as r²SCAN puts rutile above anatase, and hcp Co above bcc."], "caution": "The crystal's structure or ground state is in some doubt; see the notes after the results.", "structure": {"cell": {"a": 22.97, "b": 3.851, "c": 7.376, "beta": 93.69}, "sites": [["Tl", "4i", 0.0076, 0, 0.2535], ["Tl", "4i", 0.1614, 0, 0.7854], ["Sn", "4i", 0.3496, 0, 0.7224], ["S", "4i", 0.2172, 0, 0.2815], ["S", "4i", 0.4099, 0, 0.4742], ["S", "4i", 0.4139, 0, 0.9874]], "relaxed_in": "r²SCAN+rVV10", "starting_structure": "a measured one from the Crystallography Open Database"}, "values": {"band_gap_eV": 1.4, "gap_type": "indirect", "valence_top_at": "Γ", "conduction_bottom_at": "zone-boundary point k = (0.5, 0.5, 0)", "least_direct_gap_eV": 1.48, "least_direct_gap_at": "Γ", "band_gap_with_spin_orbit_eV": 1.16, "least_direct_gap_with_spin_orbit_eV": 1.45}, "measured": ["Measured: band gap 1.44 eV (monoclinic).", "Measured: band gap 1.44 eV (indirect)."], "ground_state": {"method": "r²SCAN+rVV10", "program": "dft", "energy_above_hull_meV_per_atom": 18, "band_gap_eV": 1.07, "band_gap_with_spin_orbit_eV": 0.84, "magnetic_order": "none"}, "notes_on_the_results": {"notes": ["The remaining notes are on the crystal's structure and ground state.", "The crystal lies 18 meV per atom above another structure of this formula, one from our own calculations in space group Pnma."]}, "run_times": {"this_property": ["HSE06 single point with band energies, 2 runs (12 atoms): 14 s (15 k-points, bands at 2 k-points) and 34 s (64 k-points, bands at 4 k-points) on 16 vCPUs.", "HSE06+SOC single point with band energies (12 atoms, 15 k-points, bands at 2 k-points): 2.4 min on 16 vCPUs (Intel Xeon).", "Together these used 51 vCPU-minutes."]}}